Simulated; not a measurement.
{"formula": "SnO", "space_group": "P4/nmm", "property": "a dopant's or impurity's charge states, levels and formation energy", "of": {"defect": "La on Sn's site"}, "series": ["Guests on Sn's site in SnO (P4/nmm)", "La on Sn's site in different crystals"], "results": {"r²SCAN+rVV10": {"method": {"name": "r²SCAN+rVV10 supercell at one k-point, searched from several starting structures in PBEsol, corrected for its size, and set against HSE06's band edges, with the energies of the states that are stable or nearly so from a larger supercell of 100 atoms at four k-points", "program": "VASP 6.6.1 for the supercells and the alignment of the band edges, and our DFT code for the host's permittivities, gap in HSE06 and competing phases, with our own scripts for the search, the relaxations and the size correction", "known_error": "As it's run here, 16 levels of single donors were 0.12 eV from measured ones on average, or 39% of their mean depth. It gave no value for 4 more, which may be the harder ones. For impurities of all sorts it missed our pass mark in Ge, since it lacked over a fifth of the levels and it often mistook the change from one guest to another: 29 levels were 24% of the gap off on average, and mostly too high. The tests of the method as it's run here weren't blind: the calculation, and our rules for which values count, were refined after results on those cases had been seen, though nothing was fitted to them. With earlier builds and no larger supercell, a blind test missed our pass mark on 20 donors, whose depths were 0.15 eV from measured ones on average (75% of the mean depth). Formation energies were checked only for 8 interstitial 3d metals in Si, and were 0.43 eV (16%) from measured ones on average, and mostly too low.", "formation_energies": "They are VASP's, all raised by 0.04 eV, which is our DFT code's difference from it on single points at a charge of +1, each with its own elements. That is because VASP's PAW files here are lighter."}, "values": {"host_band_gap_in_HSE06_eV": 0.27, "stable_charges": [1, 0], "further_charges_may_be_stable": true, "transition_levels": [{"charges": "+1/0", "rests_on": "a hydrogen-like model with r²SCAN's band mass", "above_valence_band_eV": 0.26, "below_conduction_band_eV": 0.01, "kind": "shallow donor"}], "formation_energy_with_fermi_level_at_valence_band_top_eV": {"+1": 1.57, "0": 1.83}, "formation_energy_with_fermi_level_in_mid_gap_eV": 1.71, "growth_for_these_energies": {"favours_the_defect": "most", "chemical_potentials_from_elements_at_0_K_eV": {"La": -5.58, "Sn": 0.0}, "in_equilibrium_with": ["the phases into which the crystal would decompose, in its place", "elemental Sn", "solid SnO₂ from the Materials Project", "solid La₂Sn₂O₇ from the Materials Project"]}}, "bader_charges": {"method": "Bader's partition of r²SCAN+rVV10's density in our DFT code, on VASP's structures and spins, in units of e. They are usually much smaller than formal charges.", "by_the_cell's_charge": {"+1": {"guest": 2.01, "atom_that_it_replaces": 1.33, "nearest_neighbours": [{"element": "O", "count": 4, "mean_charge": -1.34, "in_the_perfect_crystal": -1.33}]}}}, "second_code": {"method": "Our DFT code repeated the stable states in r²SCAN+rVV10 as single points on VASP's structures and spins, with its own PAW files and its own energies of the elements. It then searched each for a lower electronic state, with the spin free and the atoms held. The structures, the band edges, any change in a larger supercell and any hydrogen-like estimate are taken from the first calculation, so those aren't checked.", "formation_energy_from_the_elements_in_mid_gap": {"VASP_eV": -3.91, "dft_eV": -3.87, "difference_as_percent": 0.9}, "search_by_charge": {"+1": "It found no state more than 0.05 eV lower."}}}, "HSE06": {"method": {"name": "HSE06 supercell at one k-point, with the atoms relaxed from where r²SCAN+rVV10 left them after a search in PBEsol, and corrected for its size, with r²SCAN+rVV10's changes of energy in a larger supercell of 100 atoms at four k-points", "program": "Our DFT code, after the semilocal runs in VASP 6.6.1, with our own scripts for the search, the relaxations and the size correction", "known_error": "As it's run here, 19 levels of single donors were 0.10 eV from measured ones on average, or 32% of their mean depth. It gave no value for 1 more, which may be the harder ones. For impurities of all sorts it missed our pass mark in Ge, since it lacked over a fifth of the levels and it often mistook the change from one guest to another: 30 levels were 24% of the gap off on average, and mostly too high. The tests of the method as it's run here weren't blind: the calculation, and our rules for which values count, were refined after results on those cases had been seen, though nothing was fitted to them. With an earlier build of VASP, no larger supercell and the atoms held, a blind test missed our pass mark on 20 donors, whose depths were 0.13 eV from measured ones on average (59% of the mean depth)."}, "values": {"host_band_gap_eV": 0.33, "stable_charges": [1, 0], "further_charges_may_be_stable": true, "transition_levels": [{"charges": "+1/0", "rests_on": "a hydrogen-like model with r²SCAN's band mass", "above_valence_band_eV": 0.32, "below_conduction_band_eV": 0.01, "kind": "shallow donor"}]}}, "DD-RSH-CAM": {"method": {"name": "DD-RSH-CAM supercell at one k-point, with the atoms relaxed from where r²SCAN+rVV10 left them after a search in PBEsol, and corrected for its size, with r²SCAN+rVV10's changes of energy in a larger supercell of 100 atoms at four k-points", "program": "Our DFT code, after the semilocal runs in VASP 6.6.1, with our own scripts for the search, the relaxations and the size correction", "known_error": "As it's run here, 20 levels of single donors were 0.15 eV from measured ones on average, or 50% of their mean depth, and mostly too deep. For impurities of all sorts it missed our pass mark in Ge, since it lacked over a fifth of the levels and it often mistook the change from one guest to another: 30 levels were 23% of the gap off on average, and mostly too high. The tests of the method as it's run here weren't blind: the calculation, and our rules for which values count, were refined after results on those cases had been seen, though nothing was fitted to them. With an earlier build of VASP, no larger supercell and the atoms held, a blind test missed our pass mark on 17 donors, whose depths were 0.19 eV from measured ones on average (79% of the mean depth)."}, "values": {"host_band_gap_eV": 0.56, "stable_charges": [1, 0], "further_charges_may_be_stable": true, "transition_levels": [{"charges": "+1/0", "rests_on": "a hydrogen-like model with r²SCAN's band mass", "above_valence_band_eV": 0.55, "below_conduction_band_eV": 0.01, "kind": "shallow donor"}]}}}, "agreement": "The functionals r²SCAN+rVV10, HSE06 and DD-RSH-CAM agree that this defect can turn positive (a donor level), and that it is stable at a charge of +1 and 0. A level counts here however deep it is, and needn't dope the crystal. Further charges may be stable in each. The one level that can be compared is (+1/0): r²SCAN+rVV10, HSE06 and DD-RSH-CAM make it shallow by the same hydrogen-like model, and differ by 2% of the gap. These results aren't independent: the hybrids start from r²SCAN+rVV10's structures and spins, or from each other's, and try no other charge, and r²SCAN+rVV10 takes HSE06's band edges.", "formation_energy_from_the_elements_in_mid_gap": {"about": "The guest comes from its element at 0 K, and any atom that it replaces returns to its own, so no compound limits their chemical potentials. The Fermi level is in the middle of HSE06's gap, and each method has its own lowest charge there. The elements have r²SCAN's structures and magnetic orders in each method, but for weak moments and moves worth under 0.05 eV, and any change that r²SCAN found in a larger supercell is added in each. Unless it's noted otherwise, the r²SCAN and rev-vdW-DF2 values are VASP's, shifted by our DFT code's difference from it on single points in r²SCAN. The HSE06 value comes from the same code and supercells as its levels, with no dispersion forces. The rev-vdW-DF2 value comes from single points in VASP on r²SCAN's structures and spins, at each charge within 0.5 eV of the lowest in r²SCAN. HSE06's and rev-vdW-DF2's formation energies haven't been checked against measurements. HSE06's value rests on elemental La, and a hybrid is poorly suited to a metal with partly filled d bands.", "r²SCAN+rVV10": {"program": "VASP, shifted towards our DFT code", "charge": 1, "energy_eV": -3.87}, "HSE06": {"program": "our DFT code", "charge": 1, "energy_eV": -3.92, "by_charge_with_fermi_level_at_valence_band_top_eV": {"+1": -4.08}}, "rev-vdW-DF2": {"program": "VASP, shifted towards our DFT code", "charge": 1, "energy_eV": -3.28}, "agreement": {"on_the_sign": "they agree", "spread_eV": 0.64, "spread_as_percent_of_the_mean_size": 17}}, "explaining_quantities": {"about": "These are for the first supercell, and the charges that came out stable, except those whose energy is only an estimate. Each functional relaxes from the last one's structure, and stops once it's predicted to gain under 8 meV more (16 in r²SCAN, after its first step), so distances may be a few hundredths of an Å off its own minimum, or still the last one's. One k-point can split bonds that should be equal, by as much as 6% for a soft centre in a narrow gap, and so a splitting of that size doesn't show a real distortion. A guest's move off its site may be false too. Orbitals are Kohn–Sham ones at the supercell's one k-point, which misses the band edges, and count from that functional's own valence-band top with no correction for the cell's charge, so they aren't transition levels. The nearest atoms needn't all be bonded.", "host_band_edges_on_r²SCAN+rVV10's_structure_with_the_mean_potentials_aligned": {"r²SCAN+rVV10": {"valence_band_top_eV": 0.0, "conduction_band_bottom_eV": 0.03}, "HSE06": {"valence_band_top_eV": -0.16, "conduction_band_bottom_eV": 0.11}}, "host_static_permittivity_in_r²SCAN_principal_values": [12.6, 22.2, 22.2], "r²SCAN+rVV10": {"moments_and_shares": "within VASP's atomic spheres", "nearest_atoms_of_the_replaced_atom_Å": {"O": [2.22, 2.22, 2.22, 2.22]}, "by_charge": {"+1": {"nearest_atoms_Å": {"O": [2.34, 2.34, 2.34, 2.34]}, "guest_off_its_site_Å": 0.06, "largest_move_of_a_host_atom_Å": 0.15, "the_cell's_moment_μB": 0, "highest_filled_orbital": {"eV": -0.34, "percent_on_the_guest": 1}, "lowest_empty_orbital": {"eV": 0.96, "percent_on_the_guest": 8}}}}, "HSE06": {"moments_and_shares": "Hirshfeld's and Voronoi's, in our DFT code", "nearest_atoms_of_the_replaced_atom_Å": {"O": [2.21, 2.21, 2.21, 2.21]}, "by_charge": {"+1": {"nearest_atoms_Å": {"O": [2.33, 2.33, 2.33, 2.33]}, "guest_off_its_site_Å": 0.08, "largest_move_of_a_host_atom_Å": 0.15, "the_cell's_moment_μB": 0, "highest_filled_orbital": {"eV": -0.4, "percent_on_the_guest": 1}, "lowest_empty_orbital": {"eV": 1.34, "percent_on_the_guest": 7}}}}, "DD-RSH-CAM": {"moments_and_shares": "Hirshfeld's and Voronoi's, in our DFT code", "nearest_atoms_of_the_replaced_atom_Å": {"O": [2.2, 2.2, 2.2, 2.2]}, "by_charge": {"+1": {"nearest_atoms_Å": {"O": [2.33, 2.33, 2.33, 2.33]}, "guest_off_its_site_Å": 0.07, "largest_move_of_a_host_atom_Å": 0.16, "the_cell's_moment_μB": 0, "highest_filled_orbital": {"eV": -0.38, "percent_on_the_guest": 1}, "lowest_empty_orbital": {"eV": 1.58, "percent_on_the_guest": 8}}}}}, "structure": {"host": {"relaxed_in": "r²SCAN+rVV10", "relaxed_by": "our DFT code", "origin_choice": 2, "cell": {"a": 3.795, "c": 4.767}, "sites": [["Sn", "2c", 0.25, 0.25, 0.2403], ["O", "2a", 0.75, 0.25, 0]], "starting_structure": "a measured one from the Crystallography Open Database"}, "defect_in_r²SCAN+rVV10": {"supercell_vectors_Å": [[7.589, -3.795, 4.767], [3.795, 7.589, -4.767], [-3.795, 7.589, 4.767]], "the_16_nearest_atoms_from_the_guest_by_charge_Å": {"+1": [["O", 1.97, -0.01, -1.25], ["O", 0.02, 1.98, -1.25], ["O", -1.99, 0.01, -1.23], ["O", -0.01, -1.98, -1.25], ["Sn", 1.92, 1.91, -2.39], ["Sn", -1.95, -1.93, -2.36], ["Sn", -1.92, 1.92, -2.39], ["Sn", 1.92, -1.93, -2.39], ["Sn", 1.86, -1.85, 2.49], ["Sn", -1.87, -1.86, 2.49], ["Sn", 1.87, 1.87, 2.5], ["Sn", -1.89, 1.86, 2.49], ["Sn", 3.83, -0.01, -0.08], ["Sn", 0.0, 3.84, -0.09], ["Sn", -0.02, -3.84, -0.09], ["Sn", -3.85, 0.01, -0.08]]}}}, "notes": {"on all the methods": ["Charges from +1 to −1 were calculated, in a supercell of 48 atoms whose images lie 9.7 Å apart. There, at one mean-value k-point, away from Γ, VASP relaxed eleven defect structures with PBEsol, and then, with r²SCAN+rVV10, the best at each charge that the defect held. A relaxation stops, often at its first step in the second functional, once it is predicted to gain under 4 meV more in the first or 8 meV in the second (16 after its first step), and that gain is counted. One that runs out of steps may have up to 50 meV left. The size correction (after Kumagai and Oba) uses a static permittivity of 13 to 22 by axis. That permittivity may not be converged. Of the structures in PBEsol, 4 began from random distortions, at a charge of +1. Where PBEsol left other forms near the best there, the lowest few were relaxed in r²SCAN+rVV10 too. That stage found no clearly lower state that is counted.", "With so narrow a gap in r²SCAN the bands are far from parabolic, so the band mass is rough, and so is a shallow level's depth.", "Only the nearest neighbours are listed, so longer bonds may be left out.", "Every value leaves out spin–orbit coupling.", "The host was relaxed with its symmetry kept. On a coarser k-mesh that both codes took, VASP's gap with the supercell's PAW files differs from our DFT code's in HSE06 by +0.017 eV (+6.2%), and in DD-RSH-CAM by +0.030 eV (+8.4%).", "DD-RSH-CAM's share of exact exchange comes from the electronic permittivity in r²SCAN, and wasn't made self-consistent. Fitted to the screening in the random-phase approximation on r²SCAN's bands, its inverse range is 1.30 Å⁻¹.", "The search can still miss a lower structure. In 91 settled defects of a random sample, twelve further random starting structures at each charge that they held lowered the least energy at some Fermi level by over 0.1 eV in 11, in r²SCAN's first supercell. The median of those falls was 0.4 eV (17% of the gap), and the largest 1.9 eV. Counting unstable charges too, 27 of 424 states fell by over 0.1 eV. This record's values include no such further random structures.", "To scale any error here, 0.1 eV is 37% of this crystal's gap in HSE06. The tests and other runs of ours that the methods' notes cite mostly used earlier builds of the programs."], "on r²SCAN+rVV10": ["Aligned by the mean electrostatic potential, HSE06's valence-band top lies 0.16 eV below r²SCAN+rVV10's, and its conduction-band bottom 0.08 eV above r²SCAN+rVV10's, whose gap is 0.03 eV with the supercell's settings. Since its bands meet or nearly do, r²SCAN+rVV10's edges needn't be the same states as HSE06's, so whatever rests on them is rough. Unless it is said below, a deep level stays put while those edges move, so its depth changes by that edge's shift.", "With r²SCAN+rVV10, VASP also relaxed the states that are stable or nearly so in a larger supercell, of 100 atoms whose images lie 12.3 Å apart, and corrected them likewise. That changed their energies by +0.07 eV at +1. In that cell they and the perfect crystal were last relaxed with four k-points in place of one, which by itself changed their energies by up to 0.02 eV. The results include those changes, while the structures are the first cell's. Any other charge takes the change of the nearest one that was repeated. Counting from the valence-band top, the first cell alone gave (+1/0) shallow, about 0.011 eV from the conduction-band bottom by a hydrogen-like model.", "The level (+1/0) is shallow: no deeper state of its electron was found by a search that began in PBEsol, and a hydrogen-like model with a calculated band mass of 0.28 free-electron masses binds it by roughly 0.011 eV.", "At a charge of +1, it has 4 O at 2.34 Å, where Sn had 4 O at 2.22 Å.", "These energies put the crystal 40 meV per atom above its competing phases of other formulas, so it is taken as level with them, which narrows the chemical potentials' range or fixes them.", "Where La has a partly filled d or f shell, its levels are less sure, since r²SCAN misplaces such a shell. At a charge of −1 the extra electrons spread widely from each of the search's usual starting structures that settled in PBEsol, whose conduction band lies too low. So two distorted starting structures were relaxed again at a k-point where that band lies 0.36 eV higher. None gave a settled structure with those electrons localised in the gap. A DX centre isn't ruled out.", "O₂ is taken as no richer than at 1000 K and 1 bar, and all else is at 0 K.", "The chemical potentials rest on energies at 0 K in r²SCAN+rVV10, by our DFT code, of the elements, the host and any competing phases, each relaxed within its symmetry and searched for lower magnetic states in small cells. Those phases were picked from lists of known and predicted crystals by earlier calculations and learned potentials' estimates, so one may have been missed. Unmeasured cells that seem to be only the host with a little of the guest weren't counted."], "on HSE06": ["Our DFT code then relaxed the perfect cell and two of the defect's structures in HSE06, on the same lattice but without dispersion forces. The perfect cell's atoms moved by up to 0.02 Å, which gained 0.05 eV, and the defect's structures were given the same moves beforehand. The valence-band top and the gap of 0.33 eV are HSE06's by our DFT code for the crystal's own cell, whose atoms were relaxed likewise, but on a k-mesh and with its symmetry kept. That widened the gap by 0.06 eV.", "At each structure's end our DFT code searched for a lower electronic state, with the net spin free. The atoms were held in that search, so it can miss a state that is lower only once they have moved. For the states that count it found none more than 0.03 eV lower.", "With r²SCAN+rVV10, VASP also relaxed the states that are stable or nearly so in a larger supercell, of 100 atoms whose images lie 12.3 Å apart, and corrected them likewise. That changed their energies by +0.07 eV at +1. In that cell they and the perfect crystal were last relaxed with four k-points in place of one, which by itself changed their energies by up to 0.02 eV. HSE06 wasn't run in that cell, and its energies at those charges are given the same changes. Any other charge takes the change of the nearest one that was repeated.", "As the Fermi level rises through the gap, the defect's charge goes from +1 to 0. (+1/0) is shallow: no deeper state of its electron was found, and a hydrogen-like model with a calculated band mass of 0.28 free-electron masses binds it by roughly 0.011 eV. No negative state was found to be stable in the gap.", "Counting from the valence-band top, the study from r²SCAN+rVV10's energies, in HSE06's gap of 0.27 eV on r²SCAN's structure, has (+1/0) shallow, about 0.011 eV from the conduction-band bottom by a hydrogen-like model.", "At a charge of +1, it has 4 O at 2.33 Å, where Sn had 4 O at 2.21 Å.", "The defect's own relaxation in HSE06 gained 0.01 eV at +1 and 0.01 eV at 0.", "Where La has a partly filled d or f shell, its levels are less sure, since its starting structures and spins come from semilocal functionals, and a hybrid too can misplace such a shell. At a charge of −1 the extra electrons spread widely from each of the search's usual starting structures that settled in PBEsol, whose conduction band lies too low. So two distorted starting structures were relaxed again at a k-point where that band lies 0.36 eV higher. None gave a settled structure with those electrons localised in the gap. A DX centre isn't ruled out.", "A shallow level's depth isn't the hybrid's own, since the model takes the mass and permittivity that the study in r²SCAN used."], "on DD-RSH-CAM": ["Our DFT code then relaxed the perfect cell and two of the defect's structures in DD-RSH-CAM, on the same lattice but without dispersion forces. The perfect cell's atoms moved by up to 0.03 Å, which gained 0.26 eV, and the defect's structures were given the same moves beforehand. The valence-band top and the gap of 0.56 eV are DD-RSH-CAM's by our DFT code for the crystal's own cell, whose atoms were relaxed likewise, but on a k-mesh and with its symmetry kept. That widened the gap by 0.20 eV. DD-RSH-CAM's share of exact exchange falls from 100% at short range to 13% at long range, which is the inverse of the crystal's electronic permittivity, and is half way between at 0.4 Å.", "At each structure's end our DFT code searched for a lower electronic state, with the net spin free. The atoms were held in that search, so it can miss a state that is lower only once they have moved. For the states that count it found none more than 0.03 eV lower.", "With r²SCAN+rVV10, VASP also relaxed the states that are stable or nearly so in a larger supercell, of 100 atoms whose images lie 12.3 Å apart, and corrected them likewise. That changed their energies by +0.07 eV at +1. In that cell they and the perfect crystal were last relaxed with four k-points in place of one, which by itself changed their energies by up to 0.02 eV. DD-RSH-CAM wasn't run in that cell, and its energies at those charges are given the same changes. Any other charge takes the change of the nearest one that was repeated.", "As the Fermi level rises through the gap, the defect's charge goes from +1 to 0. (+1/0) is shallow: no deeper state of its electron was found, and a hydrogen-like model with a calculated band mass of 0.28 free-electron masses binds it by roughly 0.011 eV. No negative state was found to be stable in the gap.", "Counting from the valence-band top, the study from r²SCAN+rVV10's energies, in HSE06's gap of 0.3 eV, has (+1/0) shallow, about 0.011 eV from the conduction-band bottom by a hydrogen-like model.", "At a charge of +1, it has 4 O at 2.33 Å, where Sn had 4 O at 2.20 Å.", "The defect's own relaxation in DD-RSH-CAM gained 0.01 eV at +1 and 0.03 eV at 0.", "Where La has a partly filled d or f shell, its levels are less sure, since its starting structures and spins come from semilocal functionals, and a hybrid too can misplace such a shell. At a charge of −1 the extra electrons spread widely from each of the search's usual starting structures that settled in PBEsol, whose conduction band lies too low. So two distorted starting structures were relaxed again at a k-point where that band lies 0.36 eV higher. None gave a settled structure with those electrons localised in the gap. A DX centre isn't ruled out.", "A shallow level's depth isn't the hybrid's own, since the model takes the mass and permittivity that the study in r²SCAN used. In our tests on oxides of Zn, Cd or main-group metals, DD-RSH-CAM's gap was usually wider than the measured one, in nine of them by 0.7 eV on average. So this gap may be too wide, and levels may lie nearer one edge or both than is given."]}, "run_times": ["HSE06 single point, with a search for lower states, in our DFT code (48 atoms): 163 s on 8 vCPUs (AMD EPYC).", "HSE06 relaxation, with a search for lower states, in our DFT code, 3 runs (48 atoms): 127 to 530 s each on 8 vCPUs (AMD EPYC).", "HSE06 band edges of the host in our DFT code (4 atoms): 5 s on 16 vCPUs (AMD EPYC).", "HSE06 relaxation of the host's own cell in our DFT code (4 atoms): 30 s on 8 vCPUs (Intel Xeon).", "HSE06 band edges of the host in our DFT code (4 atoms): 15 s on 8 vCPUs (AMD EPYC).", "DD-RSH-CAM single point, with a search for lower states, in our DFT code (48 atoms): 249 s on 8 vCPUs (AMD EPYC).", "DD-RSH-CAM relaxation, with a search for lower states, in our DFT code, 3 runs (48 atoms): 233 to 610 s each on 8 vCPUs (AMD EPYC).", "DD-RSH-CAM band edges of the host in our DFT code (4 atoms): 12 s on 16 vCPUs (AMD EPYC).", "DD-RSH-CAM relaxation of the host's own cell in our DFT code (4 atoms): 20 s on 8 vCPUs (AMD EPYC).", "DD-RSH-CAM band edges of the host in our DFT code (4 atoms): 45 s on 8 vCPUs (Intel Xeon).", "HSE06 single point of a reference in our DFT code, 2 runs (2 to 4 atoms): 22 to 67 s each on 8 vCPUs (AMD EPYC).", "r²SCAN+rVV10 single point, with a search for lower states, in our DFT code, 2 runs (48 atoms): 29 to 35 s each on 8 vCPUs (AMD EPYC).", "r²SCAN+rVV10 single point of a reference in our DFT code, 2 runs (2 to 4 atoms): 4 to 6 s each on 8 vCPUs (AMD EPYC, Intel Xeon)."]}